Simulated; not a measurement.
{"formula": "MoInSn", "space_group": "Fddd", "property": "orbital make-up of the electronic states", "method": {"name": "r²SCAN, with Löwdin's projections of the states", "program": "our DFT code", "known_error": "In our tests on 61 crystals, our DFT code and VASP agreed within 0.05 eV on a centre and 1 point on a share nine times in ten, but another choice of orbitals often changes a share by 10 to 60% of itself, and typically moves a centre by 0.1 eV, or by 0.3 for an early metal's d and 0.7 for a metal's p."}, "notes": ["Our DFT code projects the states on free atoms' orbitals, made orthogonal by Löwdin's method, and our own script averages over energy, so counts and shares are approximate.", "A shell's centre is the mean energy of the middle 80% of its filled states, over all its element's atoms, and its marks are the means around their 10% and 90% points. Its count includes its share of the bonds, so a formally empty shell has one too.", "Energies are from the Fermi level, and states are counted down to −17 eV. A shell may have gaps between its marks, so its centre is a mean and needn't be a level. Weight in a distant band can pull a mark far out, and the centre too.", "Densities of states are of both spins, and are converged to about 5%, except beside narrow peaks and in dips. Those at the Fermi level are averaged over about 0.1 eV, so beside a steep edge they take in its tail.", "The rest of the states lies in shells that aren't named, such as most elements' outer s, or in no orbital, as between the atoms. Most metals' empty p shells aren't projected on, so their neighbours' counts and shares take in part of that weight.", "These states are calculated without spin–orbit coupling, which would split In 5p and Sn 5p.", "The remaining notes are on the crystal's structure and ground state.", "r²SCAN puts grey tin, the reference for Sn, about 0.1 eV per atom too far below white tin, the metal (against the real difference in Mehl et al., arXiv:2010.07168). So a metal's formation energy can be about 0.1 eV too high for each Sn atom, as our fit to measured intermetallics also finds, with a wide scatter. That changes its energy above the hull only where elemental Sn is a competing phase."], "structure": {"origin_choice": 2, "cell": {"a": 5.648, "b": 9.684, "c": 18.657}, "sites": [["Mo", "16g", 0.125, 0.125, 0.2521], ["In", "16g", 0.125, 0.125, 0.5319], ["Sn", "16f", 0.125, 0.2896, 0.125]], "relaxed_in": "r²SCAN", "starting_structure": "a calculated one from the Alexandria database"}, "values": {"filled_shells": {"Mo 4d": {"electrons_per_atom": 5.5, "centre_eV": -2.33, "lower_mark_eV": -5.1, "upper_mark_eV": -0.7}, "In 5s": {"electrons_per_atom": 1.1, "centre_eV": -5.71, "lower_mark_eV": -8.6, "upper_mark_eV": -2.2}, "In 5p": {"electrons_per_atom": 1.9, "centre_eV": -3.55, "lower_mark_eV": -8.5, "upper_mark_eV": -1.1}, "Sn 5s": {"electrons_per_atom": 1.3, "centre_eV": -7.63, "lower_mark_eV": -9.8, "upper_mark_eV": -4.0}, "Sn 5p": {"electrons_per_atom": 2.5, "centre_eV": -3.28, "lower_mark_eV": -7.3, "upper_mark_eV": -1.0}}, "states_at_the_fermi_level_per_eV_per_atom": 0.48, "mean_states_per_eV_per_atom_in_ranges_from_the_fermi_level": {"−1.5 to 0 eV": 0.55, "−0.3 to 0 eV": 0.36, "0 to 0.3 eV": 0.53, "0 to 1.5 eV": 0.7}, "shares_at_the_fermi_level_percent": {"Mo 4d": 63, "Sn 5p": 15, "In 5p": 13, "In 5s": 3, "Sn 5s": 2, "the rest": 4}, "states_at_the_fermi_level_per_eV_per_atom_of_its_element": {"Mo 4d": 0.92, "In 5s": 0.04, "In 5p": 0.19, "Sn 5s": 0.027, "Sn 5p": 0.22}}, "ground_state": {"method": "r²SCAN", "program": "our DFT code", "energy_above_hull_meV_per_atom": 103, "magnetic_order": "none"}, "notes_on_the_results": {"notes": ["Within 1.5 eV of the Fermi level the density of states, per eV and atom and averaged over about 0.1 eV, is highest (0.93) at +1.30 eV. Within 1.5 eV of the Fermi level it is lowest (0.20) at −0.45 eV."]}, "run_times": {"this_property": ["Our DFT code, r²SCAN single point with density of states (12 atoms, 8×8×8 k-mesh, 14×14×14 k-mesh for the density of states): 95 s on 16 vCPUs (Intel Xeon)."]}}